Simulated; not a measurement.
{"formula": "Na2MnRh2Se6", "space_group": "C2/m", "property": "electric field gradients and quadrupole couplings", "method": {"name": "r²SCAN", "program": "dft", "known_error": "In our tests on 74 crystals, none a known magnet or with a U, 83 quadrupole couplings lay typically 10% from the measured ones, but small ones can be far off, and in four salts with nearly degenerate d orbitals Fe's Mössbauer splittings were mostly 1.6 to 3 times too large."}, "notes": ["The gradients are for atoms at rest. Vzz is the tensor's principal value of largest size. A coupling is the size of eQVzz/h, for the isotope's tabulated quadrupole moment Q (Stone, IAEA, INDC(NDS)-0833, 2021). A site's number counts its element's sites in the structure's order.", "The gradients are those of the magnetic state, whose order, uneven filling of the orbitals or slight distortion can give a site a gradient or an asymmetry that the structure's symmetry forbids. Where it makes a site's atoms differ, the largest is given. An NQR line leaves out the hyperfine field of that order, which would split it.", "The remaining notes are on the crystal's structure and ground state.", "r²SCAN can choose the wrong magnetic order, or give one to a crystal that really has none."], "caution": "Some of these results are doubtful; see the notes after them.", "structure": {"cell": {"a": 6.398, "b": 11.099, "c": 7.16, "beta": 107.42}, "sites": [["Na", "4g", 0, 0.1656, 0], ["Mn", "2c", 0, 0, 0.5], ["Rh", "4h", 0, 0.3322, 0.5], ["Se", "4i", 0.2675, 0, 0.3066], ["Se", "8j", 0.231, 0.1667, 0.692]], "relaxed_in": "r²SCAN", "starting_structure": "a calculated one from the Alexandria database"}, "values": {"sites": {"Na": {"Vzz_1e21_V_per_m2": -0.31, "asymmetry": 0.18, "Vzz_axis": "at 44° to its shortest bond (to Se)", "isotope": "23Na", "quadrupole_coupling_size_MHz": 0.79, "highest_NQR_line_MHz": 0.397}, "Mn": {"Vzz_1e21_V_per_m2": 1.8, "asymmetry": 0.93, "isotope": "55Mn", "quadrupole_coupling_size_MHz": 14.4, "highest_NQR_line_MHz": 3.84}, "Rh": {"Vzz_1e21_V_per_m2": 2.37, "asymmetry": 0.5}, "Se1": {"Vzz_1e21_V_per_m2": -4.88, "asymmetry": 0.39}, "Se2": {"Vzz_1e21_V_per_m2": -5.11, "asymmetry": 0.73}}}, "ground_state": {"method": "r²SCAN", "program": "dft", "energy_above_hull_meV_per_atom": 23, "magnetic_order": "antiferromagnetic"}, "notes_on_the_results": {"notes": ["Where the asymmetry is near 1, Vzz's sign and axis say little.", "The remaining notes are on the crystal's structure and ground state.", "Without a U, the gap in r²SCAN of a compound with moments on an open d shell can be several times too narrow."]}, "run_times": {"this_property": ["r²SCAN single point with electric field gradients (22 atoms, 90 k-points, spin-polarised): 3.4 min on 16 vCPUs (Intel Xeon)."]}}